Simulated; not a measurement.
{"series": "Knocking Ge, kicked with any ligands of its own, off bare Ge(100), with buckled dimers (p(2×2)), along the normal, after a modification (16 in the cell, or 12.5 per nm²)", "what_changes": "the modifier, and with it the site", "about": "These values are gathered from the members' own records, and the series may have further members that aren't given here. A pair of members is compared in the methods that have both. The methods disagree on it if two put it in opposite orders, each by more than any stated margin, and it's otherwise too close to tell if one is within that margin. Signs are counted likewise. A percentage is null where the mean size is within the margin. Agreement between methods doesn't show that they're right.", "quantities": [{"quantity": "the least kick that takes it off, in eV", "methods_and_checks": ["Molecular dynamics in r²SCAN in VASP, on few k-points, with each threshold found to within 3%. Where surfaces are compared, each has one site, chosen for its few bonds to the host, and beside a foreign atom if any is. It needn't be the easiest site. A group's atoms all get the same velocity, and the threshold for a recoil of just one of them could be quite different. A sample was searched again in other functionals. Three thresholds in r²SCAN were checked against electron-beam damage. A threshold's largest part is the energy to free an atom, which was checked by 24 elements' cohesive energies, without zero-point or spin–orbit terms. In r²SCAN those are a mean of 0.36 eV (6%) off, and the differences between elements 0.51 eV (25%), of which 94% have the right sign. The three thresholds meet the marks that were set beforehand, but those differences miss theirs, of 20%, so a comparison between elemental solids is rough."], "members": [{"member": "added Br: GeBr₂ from atom 49, with 2 bonds to Ge", "r²SCAN": 3.2}, {"member": "added Cl: GeCl₂ from atom 72, with 2 bonds to Ge", "note": "Its own record lists doubts.", "r²SCAN": 3.22}, {"member": "added F: GeF from atom 40, with 4 bonds to F and Ge", "r²SCAN": 5.46}, {"member": "added O: Ge from atom 66, with 2 bonds to O", "r²SCAN": 10.9}]}, {"quantity": "the frozen removal energy, in eV", "methods_and_checks": ["In VASP, on few k-points. The energy to take the kicked atoms far away with every atom frozen, theirs and the slab's, as single points on the r²SCAN structure. The slab and the free atoms are each neutral, and each the lowest that a few starting spins led to. The other methods start from r²SCAN's electronic states, and only rVV10 has long-range dispersion. Nothing relaxes, so it's more than a desorption energy. It can't be measured."], "members": [{"member": "added Br: GeBr₂ from atom 49, with 2 bonds to Ge", "r²SCAN": 2.14, "r²SCAN+rVV10": 2.56, "PBEsol": 2.05, "RPBE": 1.03, "HSE06": 2.01}, {"member": "added Cl: GeCl₂ from atom 72, with 2 bonds to Ge", "note": "Its own record lists doubts.", "r²SCAN": 2.28, "r²SCAN+rVV10": 2.62, "PBEsol": 2.15, "RPBE": 1.3, "HSE06": 2.19}, {"member": "added F: GeF from atom 40, with 4 bonds to F and Ge", "r²SCAN": 5.15, "r²SCAN+rVV10": 5.37, "PBEsol": 5.05, "RPBE": 3.8, "HSE06": 5.18}, {"member": "added O: Ge from atom 66, with 2 bonds to O", "r²SCAN": 8.7, "r²SCAN+rVV10": 8.8, "PBEsol": 8.71, "RPBE": 7.71, "HSE06": 8.8}], "agreement": {"margin": 0.1, "all methods": {"on_each_member's_sign": {"agree": 4, "disagree": 0}, "on_each_pair's_order": {"agree": 5, "disagree": 0, "too_close_to_tell": 1}}, "r²SCAN+rVV10 against r²SCAN": {"on_each_member's_sign": {"agree": 4, "disagree": 0}, "on_each_pair's_order": {"agree": 5, "disagree": 0, "too_close_to_tell": 1}, "mean_difference": 0.27, "mean_absolute_difference_as_percent_of_the_mean_size": 5.9, "mean_absolute_difference_in_changes_between_members_as_percent_of_their_mean_size": 4.8}, "PBEsol against r²SCAN": {"on_each_member's_sign": {"agree": 4, "disagree": 0}, "on_each_pair's_order": {"agree": 5, "disagree": 0, "too_close_to_tell": 1}, "mean_difference": -0.0775, "mean_absolute_difference_as_percent_of_the_mean_size": 1.8, "mean_absolute_difference_in_changes_between_members_as_percent_of_their_mean_size": 1.9}, "RPBE against r²SCAN": {"on_each_member's_sign": {"agree": 4, "disagree": 0}, "on_each_pair's_order": {"agree": 6, "disagree": 0}, "mean_difference": -1.11, "mean_absolute_difference_as_percent_of_the_mean_size": 24.2, "mean_absolute_difference_in_changes_between_members_as_percent_of_their_mean_size": 5.5}, "HSE06 against r²SCAN": {"on_each_member's_sign": {"agree": 4, "disagree": 0}, "on_each_pair's_order": {"agree": 6, "disagree": 0}, "mean_difference": -0.0225, "mean_absolute_difference_as_percent_of_the_mean_size": 1.9, "mean_absolute_difference_in_changes_between_members_as_percent_of_their_mean_size": 3.6}}}]}